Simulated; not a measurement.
{"formula": "Sc3CoAl3Sn2", "space_group": "P-62m", "property": "electric field gradients and quadrupole couplings", "method": {"name": "r²SCAN", "program": "dft", "known_error": "In our tests on 74 crystals, 83 quadrupole couplings of various elements lay typically 10% from the measured ones, and within 25% four times in five, though small ones can be far off."}, "notes": ["The gradients are for atoms at rest. Vzz is the tensor's principal value of largest size. A coupling is the size of eQVzz/h, for the isotope's tabulated quadrupole moment Q (Stone, IAEA, INDC(NDS)-0833, 2021).", "Spin–orbit coupling is left out, which can move the gradients at and beside Sn. In our tests it moved some heavy elements' by next to nothing, and Bi's in Bi₂Se₃ by over half.", "The remaining notes are on the crystal's structure and ground state.", "r²SCAN puts the magnetic metals Cr, Fe and Co too low in energy beside many of their compounds, so one that has been made can seem unstable, most of all where that element is among its competing phases."], "caution": "Some of these results are doubtful; see the notes after them.", "values": {"sites": {"Sc": {"Vzz_1e21_V_per_m2": -0.96, "asymmetry": 0.41, "isotope": "45Sc", "quadrupole_coupling_size_MHz": 5.09, "highest_NQR_line_MHz": 1.07}, "Co": {"Vzz_1e21_V_per_m2": 2.83, "asymmetry": 0.0, "isotope": "59Co", "quadrupole_coupling_size_MHz": 28.7, "highest_NQR_line_MHz": 6.16}, "Al": {"Vzz_1e21_V_per_m2": -2.49, "asymmetry": 0.08, "Vzz_axis": "along c", "isotope": "27Al", "quadrupole_coupling_size_MHz": 8.82, "highest_NQR_line_MHz": 2.64}, "Sn": {"Vzz_1e21_V_per_m2": -10.6, "asymmetry": 0.0}}}, "structure": {"cell": {"a": 6.963, "c": 4.064}, "sites": [["Sc", "3f", 0.3777, 0, 0], ["Co", "1a", 0, 0, 0], ["Al", "3g", 0.7793, 0, 0.5], ["Sn", "2d", "1/3", "2/3", 0.5]], "relaxed_in": "r²SCAN", "starting_structure": "a calculated one from the Alexandria database"}, "ground_state": {"method": "r²SCAN", "program": "dft", "energy_above_hull_meV_per_atom": 39, "magnetic_order": "none"}, "notes_on_the_results": {"notes": ["By Löwdin's projections, Al's p orbital along the axis of Vzz holds 0.98 electrons, and the two across it 0.73 each on average. These counts move charge from anions to cations, so they compare only between sites with like neighbours, and to about 0.03 electron. In our tests such counts followed large changes of a gradient, but not always those of about 10%.", "At Sc, Co and Sn, a coarser mesh of k-points may change the gradient by up to a quarter, or by 0.04 × 10²¹ V/m² where it is small."]}, "run_times": {"this_property": ["r²SCAN single point with electric field gradients (9 atoms, 2,880 k-points): 14 s on 16 vCPUs (AMD EPYC).", "r²SCAN single point with electric field gradients (9 atoms, 1,296 k-points): 49 s on 4 vCPUs (Intel Xeon).", "r²SCAN single point (9 atoms, 588 k-points): 35 s on 4 vCPUs (Intel Xeon).", "Together these used 9.3 vCPU-minutes."]}}